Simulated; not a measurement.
{"formula": "NaErWMoO8", "space_group": "I-4", "property": "Bader charges", "method": {"name": "r²SCAN, with Bader's analysis of the density", "program": "our DFT code", "known_error": "In our tests on ten compounds of lanthanides with 4f in the core, our DFT code's charge on the lanthanide was 0.03 to 0.08 e higher than VASP's, and no other element's differed by more."}, "notes": ["Sites are numbered by element in the order of the structure's list, and are given only where an element's atoms differ by 0.05 e or more.", "A Bader charge is not an oxidation state: in a salt it's usually smaller, and in an alloy it also counts how the atoms share the space.", "Our own script averages the atoms' charges, and gives any maximum of the density on a bond between two like atoms of a non-metal or metalloid to those atoms.", "The values leave out spin–orbit coupling.", "The remaining notes are on the crystal's structure and ground state.", "Er is calculated as trivalent, with its 4f electrons held in the core, so their moment and levels are left out. Its PAW file is pslibrary's, regenerated with an added f projector that was set by agreement with VASP.", "The gap in r²SCAN is usually too narrow, but the 4f levels that are left out, above all Pr's and Tb's, can really lie inside a wide gap, and make the real one narrower still.", "The ground state's values with spin–orbit coupling are our DFT code's without it, plus the changes that VASP finds in r²SCAN, since our DFT code can't add it with our PAW files that hold 4f electrons in the core."], "structure": {"cell": {"a": 5.162, "c": 11.149}, "sites": [["Na", "2a", 0, 0, 0], ["Er", "2c", 0, 0.5, 0.25], ["W", "2b", 0, 0, 0.5], ["Mo", "2d", 0, 0.5, 0.75], ["O", "8g", 0.1479, 0.2458, 0.4098], ["O", "8g", 0.166, 0.7438, 0.8322]], "relaxed_in": "r²SCAN", "starting_structure": "a calculated one from the Open Quantum Materials Database"}, "values": {"mean_charges_e": {"Na": 0.9, "Er": 2.32, "W": 3.02, "Mo": 2.77, "O": -1.13}, "charges_of_unlike_sites_e": {"O1": -1.15, "O2": -1.1}, "mean_basin_volumes_Å3": {"Na": 7.8, "Er": 12.4, "W": 9.9, "Mo": 9.5, "O": 13.6}}, "ground_state": {"method": "r²SCAN", "program": "our DFT code", "energy_above_hull_meV_per_atom": 0, "magnetic_order_without_4f_moments": "none"}, "run_times": {"this_property": ["Our DFT code, r²SCAN single point with Bader charges (12 atoms, 245 k-points): 16 s on 4 vCPUs (Intel Xeon)."]}}